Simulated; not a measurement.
{"formula": "LaCu4Ga", "space_group": "F-43m", "property": "relaxed structure and formation energy", "method": {"name": "r²SCAN", "program": "dft", "known_error": "On alloys and other crystals with few anions or none in our tests, it missed measured formation enthalpies by 0.05 eV per atom and volumes by 1.5% on average. Its competing phases and elements may have used any of our builds. Put on one zero, their energies agreed within 0.13 meV per atom in nine of ten, but about one magnetic run in fifty ended in another state."}, "notes": ["A learned potential took the relaxation's first steps, and DFT finished it. No distortion of lower symmetry was looked for, except any that an order of spins or orbitals brings, so the crystal may be unstable against one.", "The hull is built from a list of measured and predicted phases of these elements, in the same method. Most of those were relaxed by a learned potential and then loosely by DFT, which in a few left the potential's cell as it was.", "In our tests the cohesive energies of 22 transition metals missed by 0.4 eV per atom on average, and a compound carries its elements' errors in proportion.", "The formation energy is relative to double hcp La, fcc Cu and α-Ga.", "In an intermetallic compound, boride, carbide or silicide of a transition metal, the gap in r²SCAN can be too wide as well as too narrow."], "caution": "Some of these results are doubtful; see the notes after them.", "values": {"formation_energy_eV_per_atom": -0.198, "energy_above_hull_meV_per_atom": 83, "cohesive_energy_eV_per_atom": 3.92, "band_gap_eV": 0.13, "gap_is_direct": false, "least_direct_gap_eV": 0.72, "density_g_per_cm3": 8.13, "volume_Å3_per_atom": 15.76, "magnetic_order": "none", "dimensions_of_bonding": 3, "is_polar": false, "nearest_neighbours_Å": {"Cu–Cu": 2.52, "Cu–Ga": 2.99, "La–Cu": 3.0}, "neighbours": {"La": "12 Cu at 3.00 Å and 4 Ga at 3.13 Å", "Cu": "6 Cu (3 at 2.52 and 3 at 2.59 Å), 3 Ga at 2.99 Å and 3 La at 3.00 Å [icosahedron]", "Ga": "12 Cu at 2.99 Å and 4 La at 3.13 Å"}, "lowest_mixture_of_other_formulas": [{"formula": "LaCu13", "space_group": "Fm-3c", "share_of_atoms": 0.438, "formation_energy_eV_per_atom": -0.077, "structure_is_from": "the Materials Project"}, {"formula": "LaCu5", "space_group": "P6/mmm", "share_of_atoms": 0.312, "formation_energy_eV_per_atom": -0.137, "structure_is_from": "the Materials Project"}, {"formula": "LaGa2", "space_group": "P6/mmm", "share_of_atoms": 0.25, "formation_energy_eV_per_atom": -0.819, "structure_is_from": "the Materials Project"}], "energy_above_that_mixture_meV_per_atom": 83}, "structure": {"cell": {"a": 7.232}, "sites": [["La", "4a", 0, 0, 0], ["Cu", "16e", 0.6232, 0.6232, 0.6232], ["Ga", "4c", 0.25, 0.25, 0.25]], "relaxed_in": "r²SCAN", "before_relaxation": {"source": "a calculated one from the Alexandria database", "space_group": "F-43m", "cell": {"a": 7.304}, "sites": [["La", "4a", 0, 0, 0], ["Cu", "16e", 0.6234, 0.6234, 0.6234], ["Ga", "4c", 0.25, 0.25, 0.25]]}}, "notes_on_the_results": {"notes": ["With a gap as narrow as this crystal's, r²SCAN can put the wrong valley lowest, as it does in Ge.", "Another structure of this formula, one built by analogy with a form of CeCu₄Ga, in space group Cmmm, lies 76 meV per atom below the crystal. That structure has a formation energy of −0.274 eV per atom and 16.1 Å³ per atom, and is listed with 6 atoms in its primitive cell. On its own mesh of k-points, that structure's gap is zero in r²SCAN.", "No moments survive from a start with parallel spins.", "The band gap is indirect, from W to Γ. The least direct gap lies at a point near k = (0.41, 0.41, 0). Here k is in the reciprocal axes of the conventional cell."]}, "run_times": {"relaxation_and_ground_state": ["The learned potential PET-MAD, first guess at the structure, which DFT may not use (6 atoms): 12 s on 4 vCPUs (Intel Xeon).", "r²SCAN single point, 5 runs (6 atoms): from 7 s (5×5×5 k-mesh, light settings) to 12 s (5×5×5 k-mesh, spin-polarised) on 4 vCPUs (Intel Xeon), summing to 51 s.", "r²SCAN relaxation (6 atoms, 6×6×6 k-mesh, 5 steps): 15 s on 4 vCPUs (Intel Xeon).", "r²SCAN single point with band energies, 3 runs (6 atoms, 6×6×6 k-mesh): from 11 s (bands at 11 k-points) to 20 s (bands at 69 k-points) on 4 vCPUs (Intel Xeon), summing to 46 s.", "Together these used 8.3 vCPU-minutes."]}}